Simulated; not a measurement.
{"formula": "YB12", "space_group": "Fm-3m", "property": "dilute substitutional solute", "of": {"solute": "Si"}, "method": {"name": "r²SCAN supercell, relaxed in a fixed cell and corrected for its strain", "program": "dft", "known_error": "In pure non-magnetic metals, plain r²SCAN missed 22 measured heats of solution by 0.13 eV on average and up to 0.5, 32 changes of volume by 0.6 Å³ and up to 3.8, with transition metals' the worst, and 18 bindings with a vacancy by 0.07 eV and up to 0.2, and all three heats at saturation were 0.3 to 0.7 eV too high; no compound was checked."}, "notes": ["One atom of Si took the place of one of B or Y in a supercell of 104 atoms that repeats every 10.6 Å, and the atoms were relaxed in the fixed cell. Each of two unlike sites was calculated.", "Only the kinds of vacancy beside the solute were calculated, and the host's commonest may be another."], "values": {"replaces": "B", "heat_of_solution_from_its_element_eV": 1.57, "chemical_potential_of_the_replaced_atom_for_that_heat_from_its_element_eV": -0.02, "heat_of_solution_at_saturation_eV": 1.69, "change_of_volume_Å3_per_solute_atom": 8.4, "strongest_binding_with_a_neighbouring_vacancy_eV": 1.87, "that_vacancy_is_of": "B"}, "structure": {"cell": {"a": 7.491}, "sites": [["Y", "4a", 0, 0, 0], ["B", "48i", 0.5, 0.1689, 0.1689]], "relaxed_in": "r²SCAN", "starting_structure": "a measured one from the Crystallography Open Database"}, "ground_state": {"method": "r²SCAN", "program": "dft", "energy_above_hull_meV_per_atom": 0, "magnetic_order": "none"}, "notes_on_the_results": {"notes": ["Its heat of solution on B is 1.57 eV, counted from Si (space group Fd-3m). That is for the growth of the host that favours the solute most, with a chemical potential, counted from the element at 0 K, of −0.02 eV for B, in equilibrium with solid YB₄ from the Materials Project. The heat would be 4.09 eV on Y, in the growth that favours each. So those differences needn't be site preferences. The Si prefers the site of B to that of Y by 2.73 eV where the host is grown poorest in B, and the site of B to that of Y by 2.50 eV where it is poorest in Y. At saturation the heat on B is 1.69 eV, with chemical potentials, counted from the elements at 0 K, of −0.12 eV for Si and −0.02 eV for B, in equilibrium with solid YB₄ from the Materials Project and solid SiB₃ from the Materials Project. The higher the heat at saturation, the less dissolves.", "With the Si on B, relaxing moves the nearest atoms: 5 B by 0.17 Å outwards. The Si stays on the site, and as nearest neighbours has 5 B at 1.89 to 1.97 Å. By the cell's stress and the host's bulk modulus, each atom of Si would swell the crystal by 8.4 Å³, or 104% of a mean atom's volume. For the fixed cell's strain, 0.04 eV has been taken off its energy there. For a large misfit, larger cells changed the heats by up to 0.2 eV in our three tests, and may change them by more. This state has no moments, and no run started with one on the solute.", "On Y the Si would change the volume by +0.2 Å³, ends 0.62 Å off the site, and has 8 B at 2.26 to 2.54 Å.", "Its binding energy with a vacancy of B at 1.79 Å is 1.87 eV, so they attract. There the Si, which is on B, moves 0.89 Å towards the empty site, which is 50% of the way. With other neighbours it is 1.71 eV for B at 1.72 Å. Each is counted from the solute and the vacancy in cells of their own, with every cell corrected for its strain.", "No site between the atoms was calculated. Each cell was relaxed again after the Si, or a lone vacancy's neighbour, had been pushed 0.3 Å off its place, so that no symmetry could hold it. That lowered the cell's energy by 0.27 eV for the lone Si on Y, and the results above are for that form. A lower form may still have been missed. Zero-point motion and the entropy of vibrations are left out."]}, "run_times": {"this_property": ["Choice of a supercell: 2 s on 16 vCPUs (Intel Xeon).", "r²SCAN single point, 3 runs (13 atoms, 12×12×12 k-mesh): 9 s each on 4 vCPUs (AMD EPYC), summing to 27 s.", "r²SCAN single point, 6 runs (6×6×6 k-mesh): from 20 s to 4.5 min (both of those: 104 atoms) on 16 vCPUs (AMD EPYC), summing to 13 min.", "r²SCAN relaxation in a fixed cell, 16 runs (3×3×3 k-mesh): from 10 s (104 atoms, 4 steps) to 71 s (103 atoms, 9 steps) on 16 vCPUs (AMD EPYC), summing to 11 min.", "Together these used 6.5 vCPU-hours.", "Its runs, timed or not, include those on the perfect crystal, but not any shared ones behind its elements' energies and its competing phases."]}}